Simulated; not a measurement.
{"formula": "Gd(NO3)(OH)2", "space_group": "P2_1", "property": "the band gap in LAK, TASK, mTASK or HLE17, semilocal stand-ins for a hybrid", "method": {"name": "a meta-GGA made for gaps, starting from the crystal as relaxed in r²SCAN+rVV10", "program": "VASP 6.6.1", "settings": {"functional": "HLE17"}, "run_in": "HLE17", "in_general": "Each meta-GGA is self-consistent on the ground state's structure and magnetic order, without spin–orbit coupling. Against measured gaps, our mean signed errors for s–p semiconductors and for insulators over 4.5 eV were: TASK +0.1 and −0.5 eV, mTASK +0.4 and +0.5, LAK −0.2 and −2.4, HLE17 −0.3 and −1.7, and r²SCAN −0.6 and −2.5. All were low for oxides with empty d shells, and TASK averaged −0.7 in oxides and fluorides. VASP gives the levels, and our own scripts find the band edges. Any check in GPAW calls Libxc through a wrapper of our own for LAK and HLE17, and makes some of its PAW files afresh.", "caveats": ["In an insulator, potentials of this kind put the f levels of Gd too near the Fermi level. So a real gap that involves them usually comes out too small, and is often missing where the shell holds electrons.", "HLE17's authors scaled its exchange and correlation empirically, partly to match semiconductors' measured band gaps, and this crystal may have been among those used."]}, "notes": ["In an insulator, potentials of this kind put the f levels of Gd too near the Fermi level. So a real gap that involves them usually comes out too small, and is often missing where the shell holds electrons."], "values": {"band_gap_in_HLE17_in_eV": 2.55, "excess_of_the_least_direct_gap_over_the_band_gap_in_HLE17_in_eV": 0}, "structure": {"cell": {"a": 6.245, "b": 3.71, "c": 7.663, "beta": 97}, "sites": [["Gd", "2a", 0.2362, 0, 0.4059], ["N", "2a", 0.28, 0.3772, 0.0686], ["H", "2a", 0.0999, 0.9968, 0.7613], ["H", "2a", 0.3337, 0.4795, 0.6909], ["O", "2a", 0.0229, 0.0049, 0.6437], ["O", "2a", 0.1546, 0.115, 0.0773], ["O", "2a", 0.3138, 0.5116, 0.9296], ["O", "2a", 0.3742, 0.4974, 0.2146], ["O", "2a", 0.3766, 0.4942, 0.574]], "relaxed_in": "r²SCAN+rVV10", "starting_structure": "a measured one from the Crystallography Open Database"}, "notes_on_the_results": {"notes": ["Band gap in HLE17, by VASP, on the structure and in the magnetic order that r²SCAN+rVV10 gave: 2.55 eV, direct. That is in the zone of the magnetic cell, which is twice as large as the crystal's primitive cell and folds its bands.", "Band gap in r²SCAN+rVV10 itself, by our DFT code in the ground state: 4.11 eV, direct.", "Moments within atomic spheres in HLE17: Gd 6.89 μB (r²SCAN+rVV10 has 6.89)."]}, "run_times": {"this_calculation": ["VASP, HLE17 ground state and band-edge search, including its r²SCAN start (36 atoms, 36 k-points, spin-polarised): 93 min on 16 vCPUs (AMD EPYC)."]}}